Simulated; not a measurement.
{"formula": "La3SnO3", "space_group": "C2/m", "property": "relaxed structure and formation energy", "method": {"name": "r²SCAN", "program": "dft", "known_error": "On oxides and halides in our tests, it missed measured formation enthalpies by 0.07 eV per atom and volumes by 1% on average. Its competing phases and elements may have used any of our builds. Put on one zero, their energies agreed within 0.13 meV per atom in nine of ten, but about one magnetic run in fifty ended in another state."}, "notes": ["A learned potential took the relaxation's first steps, and DFT finished it. No distortion of lower symmetry was looked for, except any that an order of spins or orbitals brings, so the crystal may be unstable against one.", "The values with spin–orbit coupling rest on a further run, with no atom moved and the spins started along c. All the others leave it out.", "The hull is built from a list of measured and predicted phases of these elements, in the same method. Most of those were relaxed by a learned potential and then loosely by DFT, which in a few left the potential's cell as it was.", "The states at the Fermi level are averaged over about 0.1 eV.", "A label such as La1 counts that element's sites, in the structure's order.", "The formation energy is relative to double hcp La, grey Sn and O₂ molecules.", "Our list of phases has no other structure of this formula, so none was compared.", "Without a U, r²SCAN can turn an insulating oxide or halide with moments into a metal."], "caution": "Some of these results are doubtful; see the notes after them.", "values": {"formation_energy_eV_per_atom": -2.894, "energy_above_hull_meV_per_atom": 0, "cohesive_energy_eV_per_atom": 6.26, "band_gap_eV": 0.0, "states_at_fermi_level_per_eV_per_atom": 0.15, "unenhanced_sommerfeld_coefficient_mJ_per_K2_per_mol_of_atoms": 0.34, "density_g_per_cm3": 6.13, "volume_Å3_per_atom": 22.58, "magnetic_order": "ferromagnetic", "kind_of_order_is_decided_in_this_method": false, "net_moment_μB_per_formula_unit": 0.4, "formation_energy_with_spin_orbit_eV_per_atom": -2.897, "band_gap_with_spin_orbit_eV": 0.0, "states_at_fermi_level_with_spin_orbit_per_eV_per_atom": 0.14, "dimensions_of_bonding": 3, "is_polar": false, "nearest_neighbours_Å": {"La–O": 2.34, "La–Sn": 3.45}, "neighbours": {"La1": "4 O (3 at 2.37 and 1 at 2.62 Å) and 2 Sn at 3.45 Å [LaO₄, with angles of 82, 99, 115 and 177°]", "La2": "4 O (2 at 2.37, 1 at 2.39 and 1 at 2.78 Å) and 4 Sn (2 at 3.58 and 2 at 3.60 Å)", "La3": "4 O (1 at 2.34, 2 at 2.38 and 1 at 2.48 Å) and 2 Sn at 3.52 Å [LaO₄, with angles of 83, 105, 115 and 166°]", "Sn": "8 La at 3.45 to 3.60 Å", "O1": "4 La (1 at 2.37, 2 at 2.38 and 1 at 2.78 Å)", "O2": "4 La (1 at 2.34, 2 at 2.37 and 1 at 2.39 Å)", "O3": "4 La (2 at 2.37, 1 at 2.48 and 1 at 2.62 Å)"}, "shortest_distances_of_other_pairs_Å": {"La–La": 3.76, "Sn–Sn": 3.85}, "lowest_mixture_of_other_formulas": [{"formula": "La2O3", "space_group": "P-3m1", "share_of_atoms": 0.714, "formation_energy_eV_per_atom": -3.683, "structure_is_from": "the Materials Project"}, {"formula": "LaSn", "space_group": "Cmcm", "share_of_atoms": 0.286, "formation_energy_eV_per_atom": -0.919, "structure_is_from": "the Materials Project"}], "energy_above_that_mixture_meV_per_atom": -1}, "structure": {"cell": {"a": 14.473, "b": 4.007, "c": 12.635, "beta": 120.36}, "sites": [["La", "4i", 0.1264, 0, 0.3985], ["La", "4i", 0.1228, 0, 0.9389], ["La", "4i", 0.3444, 0, 0.2962], ["Sn", "4i", 0.3874, 0, 0.8309], ["O", "4i", 0.0628, 0, 0.6925], ["O", "4i", 0.3084, 0, 0.0939], ["O", "4i", 0.3336, 0, 0.4858]], "relaxed_in": "r²SCAN", "before_relaxation": {"source": "a guess, made by putting other elements into another crystal's structure, and relaxing or resizing it with learned potentials", "space_group": "C2/m", "cell": {"a": 14.712, "b": 3.965, "c": 12.673, "beta": 121.82}, "sites": [["La", "4i", 0.1243, 0, 0.3959], ["La", "4i", 0.1238, 0, 0.9346], ["La", "4i", 0.3403, 0, 0.2964], ["Sn", "4i", 0.3959, 0, 0.844], ["O", "4i", 0.0643, 0, 0.6933], ["O", "4i", 0.3066, 0, 0.0963], ["O", "4i", 0.3279, 0, 0.4826]]}}, "notes_on_the_results": {"notes": ["Through their 4 O, La1 and La3 each share edges with 2 La, and corners with 8 La (La–O–La 100 to 121°). Through its 4 O, La2 shares edges with 4 La, and corners with 4 La (La–O–La 100 to 116°). That count leaves out Sn.", "The magnetic order is undecided, since a rougher run with opposed spins, which are slight within the atomic spheres, ended near or below parallel spins and wasn't followed up. DFT often gives a metal weak moments that the real one lacks, so this one's may not be real.", "Its electrons could fill whole bands, but these overlap the next by at least 1.63 eV."]}, "run_times": {"relaxation_and_ground_state": ["The learned potential PET-MAD, first guess at the structure, which DFT may not use (14 atoms): 11 s on 4 vCPUs (AMD EPYC).", "r²SCAN single point, 2 runs (14 atoms): 12 s (108 k-points, light settings) and 14 s (36 k-points, spin-polarised) on 4 vCPUs (AMD EPYC).", "r²SCAN single point, 12 runs: from 9 s (14 atoms, 108 k-points, spin-polarised, light settings) to 41 s (14 atoms, 320 k-points, spin-polarised) on 16 vCPUs, summing to 4.1 min.", "r²SCAN relaxation, 2 runs (14 atoms, spin-polarised): 53 s (135 k-points, 9 steps) and 80 s (320 k-points, 7 steps) on 16 vCPUs.", "r²SCAN single point with band energies (14 atoms, 320 k-points, bands at 232 k-points, spin-polarised): 61 s on 16 vCPUs (AMD EPYC).", "r²SCAN single point with density of states (14 atoms, 81 k-points, 648-point k-mesh for the density of states, spin-polarised): 40 s on 16 vCPUs (AMD EPYC).", "r²SCAN+SOC single point with density of states (14 atoms, 81 k-points, 648-point k-mesh for the density of states): 4.3 min on 16 vCPUs (AMD EPYC).", "Together these used 3.3 vCPU-hours."]}}